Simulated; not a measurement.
{"formula": "LaPd6Au5", "space_group": "Immm", "property": "Bader charges", "method": {"name": "r²SCAN, with Bader's analysis of the density", "program": "our DFT code", "known_error": "In our tests on over 100 crystals, our DFT code's and VASP's mean charges of an element differed by 0.01 e in the median, and by about 0.3 e at most, in perchlorates, where our DFT code's match a calculation with all the electrons."}, "notes": ["Sites are numbered by element in the order of the structure's list, and are given only where an element's atoms differ by 0.05 e or more.", "A Bader charge is not an oxidation state: in a salt it's usually smaller, and in an alloy it also counts how the atoms share the space.", "Our own script averages the atoms' charges, and gives any maximum of the density on a bond between two like atoms of a non-metal or metalloid to those atoms.", "Electrons between the atoms, as in an electride, count as an atom's unless the density has a maximum there.", "The values leave out spin–orbit coupling."], "structure": {"cell": {"a": 4.346, "b": 7.417, "c": 12.872}, "sites": [["La", "2a", 0, 0, 0], ["Pd", "4h", 0, 0.2331, 0.5], ["Pd", "8l", 0, 0.258, 0.1696], ["Au", "2d", 0.5, 0, 0.5], ["Au", "4i", 0, 0, 0.3294], ["Au", "4j", 0.5, 0, 0.1667]], "relaxed_in": "r²SCAN", "starting_structure": "a calculated one from the Alexandria database"}, "values": {"mean_charges_e": {"La": 1.54, "Pd": -0.07, "Au": -0.23}, "charges_of_unlike_sites_e": {"Pd1": -0.13, "Pd2": -0.04, "Au1": -0.19, "Au2": -0.14, "Au3": -0.33}, "mean_basin_volumes_Å3": {"La": 17.5, "Pd": 16.2, "Au": 18.5}}, "ground_state": {"method": "r²SCAN", "program": "our DFT code", "energy_above_hull_meV_per_atom": 36, "magnetic_order": "none"}, "run_times": {"this_property": ["Our DFT code, r²SCAN single point with Bader charges (12 atoms, 480 k-points): 14 s on 16 vCPUs (AMD EPYC)."]}}